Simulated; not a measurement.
{"formula": "HfNbMo", "space_group": "Imma", "property": "Bader charges", "method": {"name": "r²SCAN, with Bader's analysis of the density", "program": "our DFT code", "known_error": "In our tests on over 100 crystals, our DFT code's and VASP's mean charges of an element differed by 0.01 e in the median, and by about 0.3 e at most, in perchlorates, where our DFT code's match a calculation with all the electrons."}, "notes": ["A Bader charge is not an oxidation state: in a salt it's usually smaller, and in an alloy it also counts how the atoms share the space.", "Our own script averages the atoms' charges, and gives any maximum of the density on a bond between two like atoms of a non-metal or metalloid to those atoms.", "Electrons between the atoms, as in an electride, count as an atom's unless the density has a maximum there.", "The values leave out spin–orbit coupling."], "values": {"mean_charges_e": {"Hf": 1.23, "Nb": -0.14, "Mo": -1.09}, "mean_basin_volumes_Å3": {"Hf": 16.2, "Nb": 18.7, "Mo": 21.5}}, "structure": {"cell": {"a": 5.348, "b": 5.528, "c": 7.633}, "sites": [["Hf", "4e", 0, 0.25, 0.6238], ["Nb", "4a", 0, 0, 0], ["Mo", "4c", 0.25, 0.25, 0.25]], "relaxed_in": "r²SCAN", "starting_structure": "a calculated one from the Alexandria database"}, "ground_state": {"method": "r²SCAN", "program": "our DFT code", "energy_above_hull_meV_per_atom": 5, "magnetic_order": "none"}, "run_times": {"this_property": ["Our DFT code, r²SCAN single point with Bader charges (6 atoms, 9×9×9 k-mesh): 27 s on 4 vCPUs (AMD EPYC)."]}}